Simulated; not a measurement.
{"formula": "LiN3", "space_group": "C2/m", "property": "point defect", "of": {"defect": "S on N's site", "site": ["N", "4i", 0.3849, 0, 0.2605]}, "method": {"name": "HSE06 supercell at one k-point, with the atoms held where r²SCAN left them after a search in PBEsol, and corrected for its size", "program": "VASP 6.6.1, with our DFT code for the band gap and the permittivities, and pydefect 0.10.1 for the correction"}, "notes": ["Only the nearest neighbours are listed, so longer bonds may be left out.", "The remaining notes are on the crystal's structure and ground state.", "r²SCAN makes azides too stable beside N₂. So an azide can seem stable though the real one would release energy by giving off N₂.", "The gap in r²SCAN is typically 20 to 30% too narrow, by our tests."], "caution": "Some of these results are doubtful; see the notes after them.", "structure": {"cell": {"a": 5.541, "b": 3.296, "c": 4.849, "beta": 105.03}, "sites": [["Li", "2a", 0, 0, 0], ["N", "2d", 0, 0.5, 0.5], ["N", "4i", 0.3849, 0, 0.2605]], "relaxed_in": "r²SCAN", "starting_structure": "a calculated one from the Materials Project"}, "values": {"host_band_gap_eV": 5.02, "stable_charges": [1, 0, -1], "further_charges_may_be_stable": true, "transition_levels": [{"charges": "+1/0", "above_valence_band_eV": 2.15, "below_conduction_band_eV": 2.87}, {"charges": "0/-1", "above_valence_band_eV": 2.81, "below_conduction_band_eV": 2.21}]}, "ground_state": {"method": "r²SCAN", "program": "our DFT code", "energy_above_hull_meV_per_atom": 52, "magnetic_order": "none"}, "notes_on_the_results": {"notes": ["Charges from +1 to −3 were calculated, in a supercell of 72 atoms whose images lie 9.7 Å apart. There, at one mean-value k-point, away from Γ, VASP relaxed 18 defect structures with PBEsol, and then, with r²SCAN, the best at each charge that the defect held. A relaxation stops, often at its first step in the second functional, once it is predicted to gain under 4 meV more in the first or 8 meV in the second, and that gain is counted. One that runs out of steps may have up to 50 meV left. The size correction (after Kumagai and Oba) uses a static permittivity of 6.6 to 13.4 by axis. Of two sites it is on the one that is lowest at a charge of +1, by 1.45 eV in PBEsol. Its other charges were started only there, and on another site its levels may differ.", "VASP then ran HSE06 on five of the defect's structures and on the perfect cell, with the atoms held. Those are the states that were stable in r²SCAN or might become so, and the hybrid hasn't tested any other charge. The valence-band top is the perfect cell's highest level, moved by r²SCAN's step from its k-point to the true top, and the gap of 5.0 eV is HSE06's by our DFT code.", "A charge of −2 isn't counted, since in r²SCAN the last carrier at −2 lies on the host, and is repelled by the defect.", "As the Fermi level rises through the gap, the defect's charge seems to go from +1 to 0, then −1, then −2. (+1/0) lies 2.15 eV above the valence-band top and 2.87 eV below the conduction-band bottom. (0/−1) lies 2.81 eV above the valence-band top and 2.21 eV below the conduction-band bottom. (−1/−2) isn't settled, and came out 4.66 eV above the valence-band top and 0.36 eV below the conduction-band bottom.", "Counting from the valence-band top, the study from r²SCAN's energies, in the same gap, has (+1/0) at 2.09 eV; (0/−1) at 2.70 eV; (−1/−2) at 4.67 eV. Not all of that study's levels are settled.", "At a charge of +1, it has 1 N at 1.54 Å, where N had 1 N at 1.17 Å. At a charge of 0, with one unpaired electron and 76% of the atoms' spin on two N, it has 1 N at 1.69 Å, where N had 1 N at 1.17 Å. At a charge of −1, it has 1 N at 2.20 Å and 3 Li at 2.23 to 2.30 Å, where N had 1 N at 1.17 Å and 3 Li at 2.18 to 2.27 Å, and one N atom has moved 1.0 Å away from the defect's site. At a charge of −2, with one unpaired electron and 86% of the atoms' spin on two N, it has 4 Li at 2.18 to 2.36 Å and 1 N at 2.58 Å, where N had 1 N at 1.17 Å and 3 Li at 2.18 to 2.27 Å, and lies 0.8 Å off the site, and 2 Li atoms have moved 0.8 to 1.0 Å towards the defect's site.", "At a charge of −3, HSE06 leaves a force of 1.3 eV/Å, net of any in the perfect cell, on an atom of a localised state that misses being stable by 0.39 eV, so that state might gain up to some tenths of an eV by relaxing.", "HSE06 often makes so wide a gap too narrow, by a few tenths of an eV or, in the widest, by over 2 eV, so levels may lie further from one edge or both than is given, and one just inside the true gap may be missed."], "on_the_method": {"known_error": "Twenty donors' levels were 0.13 eV from measured ones on average, but the eight deeper than 0.1 eV were 0.3 off and the worst 1.2."}}, "run_times": {"this_property": ["Our DFT code, r²SCAN single point (4 atoms, 196 k-points): 6 s on 4 vCPUs (Intel Xeon).", "Our DFT code, HSE06 single point with band energies (4 atoms, 147 k-points, bands at 6 k-points): 8 s on 16 vCPUs (Intel Xeon).", "Our DFT code, r²SCAN single point with band energies (4 atoms, 405 k-points, bands at 4 k-points): 9 s on 4 vCPUs (Intel Xeon).", "Our DFT code, r²SCAN DFPT Γ-point phonons, permittivity and Born charges with their ground state (4 atoms, 196 k-points, further k-points of its own for the field's response): 13 s on 4 vCPUs (AMD EPYC).", "pydefect, finite-size charge corrections, 25 runs: 1 to 4 s each on 4 vCPUs, summing to 51 s.", "Its runs, timed or not, include those on the perfect crystal, and the semilocal search for the defect's structures."]}}